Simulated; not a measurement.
{"formula": "LaGaO3", "space_group": "P4/mbm", "property": "effective masses", "method": {"name": "r²SCAN without spin–orbit coupling or phonons, as the bare bands' conductivity masses, averaged over each edge's carriers at 300 K", "program": "The DFT code and BoltzTraP2 26.3.1", "known_error": "In our tests against HSE06 with spin–orbit coupling, r²SCAN's mean masses were 8% off for the electrons of 12 semiconductors and 13% off for the holes of nine, which were mostly too light."}, "notes": ["A carrier's mass is the harmonic mean over directions.", "The distance to the next band is the least at one k-point, among the states within 0.1 eV of the edge.", "The remaining notes are on the crystal's structure and ground state.", "The gap in r²SCAN is typically 20 to 30% too narrow, by our tests."], "structure": {"cell": {"a": 5.464, "c": 3.935}, "sites": [["La", "2c", 0, 0.5, 0.5], ["Ga", "2a", 0, 0, 0], ["O", "2b", 0, 0, 0.5], ["O", "4g", 0.2061, 0.7061, 0]], "relaxed_in": "r²SCAN", "starting_structure": "a calculated one from the Alexandria database"}, "values": {"electron_mass_mₑ": 0.63, "electron_masses_by_direction_mₑ": {"in the ab plane": 0.65, "along c": 0.6}, "electron_density_of_states_mass_mₑ": 0.61, "effective_density_of_conduction_states_at_300_K_per_cm3": 1.2e+19, "conduction_bottom_at": "Γ", "distance_to_the_next_conduction_band_eV": 0.41, "hole_mass_mₑ": 1.1, "hole_masses_by_direction_mₑ": {"in the ab plane": 1.1, "along c": 1.4}, "hole_density_of_states_mass_mₑ": 1.1, "effective_density_of_valence_states_at_300_K_per_cm3": 2.7e+19, "valence_top_at": "Z", "distance_to_the_next_valence_band_eV": 0.13}, "ground_state": {"method": "r²SCAN", "program": "dft", "energy_above_hull_meV_per_atom": 23, "magnetic_order": "none"}, "notes_on_the_results": {"notes": ["The remaining notes are on the crystal's structure and ground state.", "The crystal's relaxation began in space group Pmc2_1 with 10 atoms in the primitive cell, and ended within 0.03 Å of the higher symmetry of space group P4/mbm.", "The crystal lies 23 meV per atom above another structure of this formula, a measured one (COD 1526869) in space group Pnma."]}, "run_times": {"this_property": ["r²SCAN single point with band energies (10 atoms, 72 k-points, bands at 91 k-points): 13 s on 4 vCPUs (AMD EPYC).", "r²SCAN single point with band energies, 4 runs (10 atoms, 72 k-points): from 8 s (bands at 265 k-points) to 11 s (bands at 320 k-points) on 16 vCPUs (AMD EPYC), summing to 38 s.", "BoltzTraP2, band interpolation and Boltzmann transport (10 atoms, 7 bands, 612 irreducible k-points): 8 s on 4 vCPUs (Intel Xeon).", "Together these used 12 vCPU-minutes."]}}